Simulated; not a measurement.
{"formula": "CsOs(PO4)2", "space_group": "P-3", "property": "band gap", "method": {"name": "HSE06, without phonons or spin–orbit coupling", "program": "dft", "known_error": "In our one test on a magnet of a 4d or 5d metal HSE06's gap was about 2 eV wider than the measured one, and in 44 magnetic insulators of 3d metals it missed by 0.7 eV on average."}, "notes": ["Whether the gap is direct is judged in the zone of the magnetic cell, which is twice as large as the crystal's primitive cell and folds its bands.", "Spin–orbit coupling, which is left out, may change this gap.", "The remaining notes are on the crystal's structure and ground state.", "The magnetic orders were compared without spin–orbit coupling, which is strong on Os, and can change which is lowest.", "r²SCAN can choose the wrong magnetic order, or give one to a crystal that really has none."], "caution": "The crystal's structure or ground state is in some doubt; see the notes after the results.", "values": {"band_gap_eV": 2.32, "gap_type": "indirect", "least_direct_gap_eV": 2.45, "band_gap_with_spin_orbit_eV": null}, "structure": {"cell": {"a": 4.87, "c": 9.174}, "sites": [["Cs", "1a", 0, 0, 0], ["Os", "1b", 0, 0, 0.5], ["P", "2d", "1/3", "2/3", 0.3138], ["O", "2d", "1/3", "2/3", 0.1524], ["O", "6g", 0.0598, 0.3491, 0.3763]], "relaxed_in": "r²SCAN", "starting_structure": "a calculated one, made by putting other elements into a structure from the Materials Project or the Crystallography Open Database and relaxing it with the learned potential PET-OMat"}, "ground_state": {"method": "r²SCAN", "program": "dft", "energy_above_hull_meV_per_atom": 0, "band_gap_eV": 1.07, "band_gap_with_spin_orbit_eV": 0.94, "magnetic_order": "antiferromagnetic"}, "notes_on_the_results": {"notes": ["HSE06 with spin–orbit coupling isn't set up here for magnets. The change that the coupling makes in r²SCAN would leave a gap of 2.19 eV, but what it does to this partly filled shell there needn't hold in HSE06.", "The remaining notes are on the crystal's structure and ground state.", "A non-collinear magnetic order, of which none was calculated, is likely to be lower.", "In its magnetic order, a distortion shifts atoms by up to 0.01 Å, which is averaged out in the structure that is given."]}, "run_times": {"this_property": ["HSE06 single point with band energies (24 atoms, 30 k-points, bands at 7 k-points, spin-polarised): 3.3 min on 16 vCPUs (Intel Xeon)."]}}